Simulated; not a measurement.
{"formula": "Sr2La2CoFeO8", "space_group": "Pm", "property": "refractive index and optical absorption", "method": {"name": "r²SCAN+U by independent particles, moved to HSE06's gap, without excitons, local fields, phonons or spin–orbit coupling", "program": "dft", "known_error": "We have no test on magnets, and in our tests on 54 other crystals with direct gaps over 1.2 eV, it missed the refractive index measured below the gap by 3% on average."}, "notes": ["HSE06 can hold up moments and open a false gap in a compound that is really a metal, as many with one d electron or a mixed valence are.", "The onsets share the error of HSE06's gap. In our tests on 44 magnetic insulators of 3d metals, HSE06 missed the measured gap, mostly an edge of absorption, by 0.7 eV on average, and was usually too wide.", "The remaining notes are on the crystal's structure and ground state.", "In our tests on oxides, the gap in r²SCAN with a U missed measured ones by 0.5 eV on average, and was about as often too wide as too narrow.", "r²SCAN+U can choose the wrong magnetic order, or give one to a crystal that really has none.", "With a U, an order of the d orbitals can distort a crystal far more than it really does."], "caution": "Some of these results are doubtful; see the notes after them.", "values": {"refractive_index_at_long_wavelengths": 2.36, "electronic_permittivity": 5.56, "refractive_index_at_589_nm": 2.47, "refractive_index_at_589_nm_by_polarisation": {"perpendicular to the ab plane": 2.17, "along b": 2.63, "along a": 2.66}, "birefringence_at_long_wavelengths": 0.376, "birefringence_at_589_nm": 0.493, "abbe_number": null, "onset_of_direct_absorption_at_1_per_μm_eV": 1.74, "onset_above_band_gap_eV": 0.0, "onset_of_direct_absorption_at_10_per_μm_eV": 1.83, "direct_absorption_at_589_nm_per_μm": 13, "efficiency_of_an_ideal_solar_cell_0.5_μm_thick_by_direct_absorption_percent": 28.3}, "structure": {"cell": {"a": 5.401, "b": 5.386, "c": 6.97, "beta": 112.72}, "sites": [["Sr", "1a", 0, 0, 0], ["Sr", "1b", 0.209, 0.5, 0.4233], ["La", "1a", 0.6993, 0, 0.4293], ["La", "1b", 0.4928, 0.5, 0.9924], ["Co", "1a", 0.35, 0, 0.7044], ["Fe", "1b", 0.8587, 0.5, 0.72], ["O", "1a", 0.2093, 0, 0.3756], ["O", "1a", 0.5338, 0, 0.0697], ["O", "1b", 0.0218, 0.5, 0.0341], ["O", "1b", 0.6791, 0.5, 0.3655], ["O", "2c", 0.1052, 0.2474, 0.7089], ["O", "2c", 0.6023, 0.25, 0.7163]], "relaxed_in": "r²SCAN+U (U = 2.3 eV on Co and 2.5 eV on Fe)", "starting_structure": "a calculated one from the Materials Project"}, "ground_state": {"method": "r²SCAN+U", "program": "dft", "energy_above_hull_meV_per_atom": 20, "magnetic_order": "antiferromagnetic"}, "notes_on_the_results": {"notes": ["Every transition is moved up by 1.22 eV, which makes the least direct gap 1.74 eV, as in HSE06. That is also its band gap.", "The transition across r²SCAN+U's least direct gap is forbidden or nearly so: its Kane energy 2|p|²/m is under 0.01 eV. No transition at that point up to 3.0 eV higher has a mean Kane energy of 1 eV. But absorption is strong just above that gap, so the transition across the least direct gap doesn't describe the edge.", "Some polarisation reaches 1 per μm at 1.74 eV, and at 2.75 eV all of them do, a spread of 1.02 eV. The first polarisation lies along b and the last perpendicular to the ab plane, 90° apart.", "Up to 9 eV, the mean ε₂, smoothed, has peaks of 3.2 at 2.0 eV, 4.2 at 3.0 eV, 2.4 at 4.1 eV and 2.3 at 5.7 eV.", "Light of 589 nm lies above the direct gap, so the index there is the real part of a complex one, which we haven't tested and which can change fast with the wavelength. The mean index doesn't rise from 656 nm to 486, where it is 2.77 and 2.33, so it has no Abbe number.", "Sunlight (AM1.5G) offers 21.5 mA/cm² above the band gap of 1.74 eV, of which a film 500 nm thick on a mirror, with no reflection at its front, absorbs 21.4. With only the radiative loss of a perfect absorber with that gap, a film's efficiency would be 28.3%. That is as uncertain as the absorption near the edge.", "The shift exceeds the gap that it corrects, so the strength of the absorption near the edge is uncertain. Where that absorption is strong, the index is uncertain too, even at long wavelengths. In a magnet one shift for all transitions is crude, and those within an ion's own shell, which colour many such crystals, are missing. r²SCAN+U misplaces the f levels of La, so the transitions from or to them are unreliable.", "The remaining notes are on the crystal's structure and ground state.", "The crystal's relaxation began in space group Amm2 with 14 atoms in the primitive cell, and didn't keep that symmetry.", "Another structure of this formula, one from the Materials Project in space group Amm2, lies 19 meV per atom below the crystal."]}, "run_times": {"this_property": ["HSE06 single point with band energies (28 atoms, 18 k-points, bands at 6 k-points, spin-polarised): 3.2 min on 16 vCPUs (AMD EPYC).", "r²SCAN+U single point with independent-particle optics, 2 runs (28 atoms, 120 k-points, spin-polarised): 3.5 min (1 k-point for the optics, 124 empty bands) and 92 min (170 empty bands) on 16 vCPUs (AMD EPYC).", "Together these used 26 vCPU-hours."]}}